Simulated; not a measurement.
{"material": "NbN on ZnO(0001)", "family": "contacts to zinc oxide and gallium oxide", "design": {"semiconductor": "ZnO", "face": "(0001)", "contact": "NbN"}, "name": "NbN on ZnO(0001)", "semiconductor": "ZnO", "semiconductor_face": "(0001)", "contact": "NbN", "contact_structure": "rock salt", "contact_space_group": "Fm-3m", "spin": "none, so any magnetic order is left out", "terminating_element": null, "segregated_element": null, "method": "Periodic cells of alternating semiconductor and contact, each with two interfaces and its own orientation of the contact, which takes the strain. The learned potential PET-MAD chose each cell's endings and arrangement. Our DFT code then relaxed all but the semiconductor's middle in r²SCAN (PAW, 480 eV). A barrier joins r²SCAN's Fermi level to the bulk's HSE06 band edges through the electrostatic potential in that middle, with spin–orbit coupling in the valence edge. It is the named face's, and the interface energy is the mean of that face's and the opposite one's. The interface energy is against the bulk semiconductor and a bulk supercell of the strained contact that is free to distort, at the chemical potentials given, which are in the middle of any range that is left free, and against the pure element for any added atoms. That supercell has the area in which the cell was searched, and is at least 8 Å thick. The interface energy with no reservoir has each cell at the potentials that favour it least, of those that the two crystals allow. A relaxation has settled once its forces are under 0.12 eV/Å and the next step promises under 0.03 eV, or once they are under 0.35 eV/Å and two steps have gained under 0.03 eV.", "check_against_measurements": {"summary": "This method failed its comparison with measurements on such contacts. Against published electron barriers of 28 contacts on ZnO and β-Ga₂O₃, it was 0.57 eV off (root mean square), and 0.28 eV too low on average. The difference between two contacts was 0.75 eV off, which is worse than the 0.25 eV of predicting none, as it makes barriers vary with the metal far more than measured ones do. Compounds and interface energies are unchecked. That comparison came before the search was made to favour stoichiometric faces, and a rerun of most of its cases was still worse than predicting none. The calculated gaps of ZnO and β-Ga₂O₃ are only 2.50 and 4.19 eV, against a measured 3.35 (as quoted in Allen's thesis, University of Canterbury, 2008) and 4.88 (as quoted by Mock et al., Physical Review B 96, 245205, 2017), so hole barriers are probably too low. So these values are this method's, and aren't known to be a real contact's.", "properties": {}}, "notes": ["on this polar face the barrier is rough, as the potential's slope in the semiconductor's middle is followed in a straight line to the face", "every interface is clean and at 0 K; the search lets the outer 3 to 4 Å of each crystal mix, which for a reactive metal can take up most or all of the contact, as that may be only 11 Å thick", "the search is short and can miss the lowest arrangement, and the barriers have no image lowering or band bending", "the k-mesh is shifted to leave out the zone's centre, so states at a band's very edge aren't sampled; a negative barrier means that the Fermi level lies in the band, and its size is rough", "VASP supplied the band edges' small steps from the k-mesh to the true extrema, and the spin–orbit shift", "in choosing the cells, any more or less O than a stoichiometric face has was priced at whichever end of the semiconductor's range of chemical potentials favours it least", "the search could add or remove outer atoms, so the element that meets the contact needn't be the one that usually ends this face"], "caution": "Some of these results are doubtful; see the notes after them.", "electron_barrier_eV": 0.03, "hole_barrier_eV": 2.47, "hse06_band_gap_eV": 2.5, "interface_energy_J_per_m2": -1.47, "interface_energy_with_no_reservoir_J_per_m2": 0.29, "values_are": "means over the cells", "cells_without_a_result": 0, "barrier_standard_error_eV": 0.27, "barrier_standard_error_is": "from the 0.27 eV by which such a contact's cells usually scatter", "chemical_potentials_against_the_elements_eV": {"Zn": -1.64, "O": -1.64, "Nb": -1.11, "N": -1.11}, "cells": [{"contact_face": "(111)", "contact_strains_percent": [3.8, 3.8], "area_angstrom2": 27.3, "formula": "N15Nb16O27Zn24", "electron_barrier_eV": 0.03, "hole_barrier_eV": 2.47, "interface_energy_J_per_m2": -1.47, "rough_electron_barrier_at_the_opposite_face_eV": -0.01, "k_mesh": [6, 6, 1], "largest_force_eV_per_angstrom": 0.33, "relaxation_settled": true, "thickest_mixed_layer_angstrom": 0.0, "contact_atoms": 31, "contact_atoms_over_3.6_angstrom_from_the_semiconductors": 18, "structure_from_the_learned_potential": {"lattice_angstrom": [[0.0, 5.61, 0.0], [-4.858, -2.805, 0.0], [-1.685, -2.774, 35.646]], "species": ["Nb", "Nb", "Nb", "N", "N", "N", "Nb", "Nb", "O", "O", "O", "Zn", "Zn", "Zn", "O", "O", "O", "Zn", "Zn", "Zn", "O", "O", "O", "Zn", "Zn", "Zn", "O", "O", "O", "Zn", "Zn", "Zn", "O", "O", "O", "Zn", "Zn", "Zn", "O", "O", "O", "Zn", "Zn", "Zn", "O", "O", "O", "Zn", "Zn", "Zn", "O", "O", "O", "Zn", "Zn", "Zn", "O", "O", "O", "Nb", "Nb", "N", "N", "N", "Nb", "Nb", "Nb", "N", "N", "N", "Nb", "Nb", "Nb", "N", "N", "N", "Nb", "Nb", "Nb", "N", "N", "N"], "cartesian_positions_angstrom": [[-1.658, 2.904, -14.668], [-4.758, 2.787, -14.668], [-3.3, -0.082, -14.668], [-1.542, 4.679, -13.55], [-0.042, 1.926, -13.555], [-3.265, 1.8, -13.553], [-1.617, 0.93, -12.508], [-3.235, 3.738, -12.446], [-2.156, 2.488, -11.133], [-2.696, -0.308, -11.131], [-0.002, 0.624, -11.133], [-0.02, 2.312, -10.074], [-1.219, 4.475, -10.075], [-3.61, 1.628, -10.073], [-0.001, 1.858, -8.161], [-1.625, -0.928, -8.162], [-3.227, 1.871, -8.161], [-3.233, -0.008, -7.503], [-1.626, 2.802, -7.504], [-4.854, 2.81, -7.502], [-3.238, -0.001, -5.543], [0.001, 0.002, -5.543], [-1.62, 2.805, -5.544], [-0.001, 1.87, -4.898], [-1.618, 4.674, -4.898], [-3.239, 1.868, -4.898], [0.0, 1.87, -2.929], [-1.619, 4.675, -2.929], [-3.239, 1.87, -2.929], [-3.239, 0.0, -2.296], [0.0, 0.0, -2.296], [-1.619, 2.805, -2.296], [-3.239, 0.0, -0.316], [0.0, 0.0, -0.316], [-1.619, 2.805, -0.316], [0.0, 1.87, 0.316], [-1.619, 4.675, 0.316], [-3.239, 1.87, 0.316], [0.0, 1.87, 2.296], [-1.619, 4.675, 2.296], [-3.239, 1.87, 2.296], [-3.239, 0.0, 2.929], [0.0, 0.0, 2.929], [-1.619, 2.805, 2.929], [-3.24, 0.008, 4.916], [0.007, -0.006, 4.919], [-1.628, 2.801, 4.916], [-0.002, 1.869, 5.509], [-1.622, 4.673, 5.509], [-3.238, 1.867, 5.545], [-1.624, 4.676, 7.489], [-4.864, -0.936, 7.491], [-3.234, 1.864, 7.569], [-0.007, 5.61, 8.086], [-1.613, 2.814, 8.112], [-3.246, -0.016, 8.113], [-0.352, 0.199, 10.037], [-3.263, -0.434, 10.058], [-1.257, 3.036, 10.057], [-0.053, 1.852, 11.161], [-1.635, 4.722, 11.171], [-3.274, -1.804, 12.412], [-1.72, 0.988, 12.236], [-0.081, 3.729, 12.415], [-3.16, 0.114, 13.505], [-1.687, 2.668, 13.504], [-4.964, 2.857, 13.522], [-3.405, 1.962, 14.831], [0.04, 1.958, 14.8], [-1.688, 4.585, 14.8], [-1.681, 0.962, 15.764], [-3.301, 3.784, 16.145], [-0.082, 3.762, 16.133], [-0.197, 5.656, 17.192], [-1.643, 2.698, 17.202], [-3.221, 0.147, 17.201], [-3.328, 2.037, 18.382], [0.068, 1.846, 18.373], [-1.791, 4.617, 18.371], [-1.683, 0.962, 19.615], [-3.303, 3.776, 19.761], [-0.068, 3.763, 19.587]]}, "structure_relaxed_in_r2scan": {"lattice_angstrom": [[0.0, 5.61, 0.0], [-4.858, -2.805, 0.0], [-1.683, -2.79, 35.623]], "species": ["Nb", "Nb", "Nb", "N", "N", "N", "Nb", "Nb", "O", "O", "O", "Zn", "Zn", "Zn", "O", "O", "O", "Zn", "Zn", "Zn", "O", "O", "O", "Zn", "Zn", "Zn", "O", "O", "O", "Zn", "Zn", "Zn", "O", "O", "O", "Zn", "Zn", "Zn", "O", "O", "O", "Zn", "Zn", "Zn", "O", "O", "O", "Zn", "Zn", "Zn", "O", "O", "O", "Zn", "Zn", "Zn", "O", "O", "O", "Nb", "Nb", "N", "N", "N", "Nb", "Nb", "Nb", "N", "N", "N", "Nb", "Nb", "Nb", "N", "N", "N", "Nb", "Nb", "Nb", "N", "N", "N"], "cartesian_positions_angstrom": [[-1.686, 2.917, -14.639], [-4.743, 2.769, -14.652], [-3.402, -0.078, -14.638], [-1.611, 4.743, -13.554], [-0.08, 1.924, -13.492], [-3.294, 1.774, -13.496], [-1.626, 0.953, -12.504], [-3.252, 3.721, -12.451], [-2.158, 2.473, -11.09], [-2.696, -0.31, -11.114], [-0.04, 0.613, -11.091], [-0.086, 2.318, -10.076], [-1.186, 4.526, -10.084], [-3.592, 1.562, -10.069], [-0.01, 1.852, -8.14], [-1.628, -0.918, -8.147], [-3.22, 1.868, -8.138], [-3.244, -0.01, -7.507], [-1.622, 2.815, -7.51], [-4.85, 2.802, -7.507], [-3.24, -0.002, -5.532], [0.002, -0.002, -5.532], [-1.619, 2.807, -5.534], [-0.002, 1.869, -4.905], [-1.619, 4.676, -4.904], [-3.236, 1.868, -4.905], [0.0, 1.87, -2.929], [-1.619, 4.675, -2.929], [-3.239, 1.87, -2.929], [-3.239, 0.0, -2.296], [0.0, 0.0, -2.296], [-1.619, 2.805, -2.296], [-3.239, 0.0, -0.316], [0.0, 0.0, -0.316], [-1.619, 2.805, -0.316], [0.0, 1.87, 0.316], [-1.619, 4.675, 0.316], [-3.239, 1.87, 0.316], [0.0, 1.87, 2.296], [-1.619, 4.675, 2.296], [-3.239, 1.87, 2.296], [-3.239, 0.0, 2.929], [0.0, 0.0, 2.929], [-1.619, 2.805, 2.929], [-3.235, 0.012, 4.901], [0.016, -0.007, 4.911], [-1.626, 2.799, 4.901], [0.004, 1.875, 5.513], [-1.62, 4.672, 5.513], [-3.227, 1.866, 5.566], [-1.625, 4.673, 7.477], [-4.857, -0.924, 7.478], [-3.218, 1.862, 7.571], [-0.004, 5.616, 8.061], [-1.601, 2.822, 8.164], [-3.241, -0.018, 8.164], [-0.313, 0.183, 10.007], [-3.23, -0.451, 10.079], [-1.224, 3.032, 10.082], [0.002, 1.786, 11.186], [-1.545, 4.716, 11.18], [-3.218, -1.764, 12.422], [-1.769, 1.016, 12.189], [-0.084, 3.688, 12.438], [-3.122, 0.181, 13.546], [-1.727, 2.613, 13.548], [-4.932, 2.878, 13.448], [-3.424, 1.967, 14.867], [0.031, 1.916, 14.765], [-1.688, 4.661, 14.797], [-1.696, 1.011, 15.898], [-3.321, 3.799, 16.156], [-0.159, 3.688, 16.076], [-0.204, 5.583, 17.233], [-1.689, 2.754, 17.313], [-3.32, 0.198, 17.2], [-3.383, 2.058, 18.414], [0.049, 1.846, 18.38], [-1.919, 4.668, 18.371], [-1.712, 0.95, 19.628], [-3.319, 3.748, 19.767], [-0.114, 3.768, 19.594]]}}], "notes_on_the_results": {"notes": ["in cell 1 the two interfaces together hold much more O than the semiconductor's formula gives, as the search could add and remove atoms; a real contact with less O to draw on could have another barrier", "at this strain the contact's ideal crystal is unstable, and distorts in the cell as it does in the bulk; the interface energy is rough, since a thin film needn't distort just as that bulk does, and each 0.03 eV an atom between them is worth about 0.3 J/m², or 19% of the interface energy", "at electron barriers under 0.37 eV the Fermi level is inside r²SCAN's own conduction band, whose electrons may hold the barrier up", "a negative interface energy may mean that the two crystals gain by reacting, or may come from where a free chemical potential was put in its range. The barrier is that of the arrangements found, and another search could give a different one", "the search could add or remove atoms at the chemical potentials given, as if from a reservoir, and the interface energy includes what that gained; had the two crystals been their only source, with pure elements left over, the same cells would give 0.29 J/m², or less if those elements reacted in turn"]}, "run_times": ["structure search with the learned potential PET-MAD, 2 runs (82 to 193 atoms): 453 to 943 s each on 16 vCPUs (AMD EPYC).", "r²SCAN relaxation in our DFT code (82 atoms): 163 s on 16 vCPUs (AMD EPYC).", "r²SCAN single point in our DFT code (82 atoms): 142 s on 16 vCPUs (AMD EPYC).", "relaxation of the strained bulk contact with the learned potential PET-MAD (2 atoms): 16 s on 4 vCPUs (AMD EPYC).", "relaxations of a shaken bulk supercell with the learned potential PET-MAD (24 atoms): 39 s on 16 vCPUs (AMD EPYC).", "r²SCAN relaxation of a bulk supercell of the contact in our DFT code (24 atoms): 33 s on 16 vCPUs (AMD EPYC).", "r²SCAN single point of a bulk supercell of the contact in our DFT code, 2 runs (24 atoms): 24 to 69 s each on 16 vCPUs (AMD EPYC, Intel Xeon).", "r²SCAN single points of the bulk references in our DFT code (2 atoms): 3 s on 16 vCPUs (AMD EPYC)."]}